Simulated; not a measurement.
{"formula": "ScTi4In5", "space_group": "P4/mmm", "property": "relaxed structure and formation energy", "method": {"name": "r²SCAN", "program": "dft", "known_error": "On alloys and other crystals with few anions or none in our tests, it missed measured formation enthalpies by 0.05 eV per atom and volumes by 1.5% on average. Its competing phases and elements may have used any of our builds. Put on one zero, their energies agreed within 0.13 meV per atom in nine of ten, but about one magnetic run in fifty ended in another state."}, "notes": ["A learned potential took the relaxation's first steps, and DFT finished it. No distortion of lower symmetry was looked for, except any that an order of spins or orbitals brings, so the crystal may be unstable against one.", "The hull is built from a list of measured and predicted phases of these elements, in the same method. Most of those were relaxed by a learned potential and then loosely by DFT, which in a few left the potential's cell as it was.", "In our tests the cohesive energies of 22 transition metals missed by 0.4 eV per atom on average, and a compound carries its elements' errors in proportion.", "The states at the Fermi level are averaged over about 0.1 eV.", "A label such as Ti1 counts that element's sites, in the structure's order.", "The formation energy is relative to hcp Sc (ferromagnetic in r²SCAN, unlike the real metal; the moments lower that metal by about 40 meV per Sc atom), ω-Ti (lower in r²SCAN than its usual form) and tetragonal In.", "Our list of phases has no other structure of this formula, so none was compared.", "r²SCAN can give a metal moments that are too large, or that the real one lacks, and can choose the wrong order."], "structure": {"cell": {"a": 3.017, "c": 21.671}, "sites": [["Sc", "1a", 0, 0, 0], ["Ti", "2g", 0, 0, 0.2057], ["Ti", "2g", 0, 0, 0.4029], ["In", "1d", 0.5, 0.5, 0.5], ["In", "2h", 0.5, 0.5, 0.1067], ["In", "2h", 0.5, 0.5, 0.305]], "relaxed_in": "r²SCAN", "before_relaxation": {"source": "a calculated one from the Alexandria database", "space_group": "P4/mmm", "cell": {"a": 3.04, "c": 21.392}, "sites": [["Sc", "1a", 0, 0, 0], ["Ti", "2g", 0, 0, 0.2065], ["Ti", "2g", 0, 0, 0.4017], ["In", "1d", 0.5, 0.5, 0.5], ["In", "2h", 0.5, 0.5, 0.1077], ["In", "2h", 0.5, 0.5, 0.3042]]}}, "values": {"formation_energy_eV_per_atom": -0.311, "energy_above_hull_meV_per_atom": 11, "cohesive_energy_eV_per_atom": 3.79, "band_gap_eV": 0.0, "states_at_fermi_level_per_eV_per_atom": 0.5, "unenhanced_sommerfeld_coefficient_mJ_per_K2_per_mol_of_atoms": 1.18, "density_g_per_cm3": 6.82, "volume_Å3_per_atom": 19.72, "magnetic_order": "antiferromagnetic", "kind_of_order_is_decided_in_this_method": true, "net_moment_μB_per_formula_unit": 0.0, "dimensions_of_bonding": 3, "is_polar": false, "nearest_neighbours_Å": {"Ti–In": 3.0, "In–In": 3.02, "Sc–Sc": 3.02, "Ti–Ti": 3.02}, "neighbours": {"Sc": "4 Sc at 3.02 Å and 8 In at 3.15 Å [cuboctahedron]", "Ti1": "4 Ti at 3.02 Å and 8 In (4 at 3.02 and 4 at 3.03 Å) [cuboctahedron]", "Ti2": "8 In (4 at 3.00 and 4 at 3.01 Å) and 4 Ti at 3.02 Å [cuboctahedron]", "In1": "8 Ti at 3.00 Å and 4 In at 3.02 Å [cuboctahedron]", "In2": "4 In at 3.02 Å, 4 Ti at 3.02 Å and 4 Sc at 3.15 Å [cuboctahedron]", "In3": "8 Ti (4 at 3.01 and 4 at 3.03 Å) and 4 In at 3.02 Å [cuboctahedron]"}, "lowest_mixture_of_other_formulas": [{"formula": "TiIn", "space_group": "P4/mmm", "share_of_atoms": 0.8, "formation_energy_eV_per_atom": -0.263, "structure_is_from": "the Materials Project"}, {"formula": "ScIn", "space_group": "P4/mmm", "share_of_atoms": 0.2, "formation_energy_eV_per_atom": -0.556, "structure_is_from": "the Materials Project"}], "energy_above_that_mixture_meV_per_atom": 11}, "run_times": {"relaxation_and_ground_state": ["The learned potential PET-MAD, first guess at the structure, which DFT may not use (10 atoms): 9 s on 4 vCPUs (Intel Xeon).", "r²SCAN single point, 9 runs (10 atoms): from 9 s (162 k-points, light settings) to 31 s (64 k-points, spin-polarised) on 4 vCPUs (AMD EPYC), summing to 2.7 min.", "r²SCAN single point, 9 runs (spin-polarised): from 15 s to 27 s (both of those: 10 atoms, 512 k-points) on 16 vCPUs (AMD EPYC), summing to 2.9 min.", "r²SCAN relaxation, 8 runs (spin-polarised): from 14 s to 49 s (both of those: 10 atoms, 196 k-points, 5 steps) on 16 vCPUs (AMD EPYC), summing to 3.2 min.", "r²SCAN single point, 4 runs (20 atoms, spin-polarised, light settings): from 27 s to 1.8 min (both of those: 98 k-points) on 16 vCPUs (AMD EPYC), summing to 4.1 min.", "r²SCAN single point, 2 runs (20 atoms, 81 k-points, spin-polarised, light settings): 76 to 84 s each on 4 vCPUs (AMD EPYC).", "r²SCAN single point with band energies (20 atoms, 256 k-points, bands at 91 k-points, spin-polarised): 49 s on 16 vCPUs (AMD EPYC).", "Together these used 3.3 vCPU-hours."]}}